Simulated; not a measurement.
{"formula": "Cs2DyCl5", "space_group": "Pnma", "property": "refractive index and optical absorption", "method": {"name": "r²SCAN+rVV10 by independent particles, moved to HSE06's gap, without excitons, local fields, phonons or spin–orbit coupling", "program": "our DFT code"}, "notes": ["The 4f electrons of Dy are held in the core, so every transition from or to them is missing, and the real crystal can absorb light below these onsets.", "The onsets rest on HSE06's gap, which is too narrow in such halides, and leave out excitons, which lower a real edge and so take back part of that error. In our tests on five, that gap lay from 1.5 eV under the measured edge of absorption to 0.3 above it.", "The remaining notes are on the crystal's structure and ground state.", "Dy is calculated as trivalent, with its 4f electrons held in the core, so their moment and levels are left out. Its PAW file is pslibrary's, regenerated with an added f projector that was set by agreement with VASP.", "The gap in r²SCAN+rVV10 is usually too narrow, but the 4f levels that are left out, above all Pr's and Tb's, can really lie inside a wide gap, and make the real one narrower still."], "structure": {"cell": {"a": 9.359, "b": 7.399, "c": 15.139}, "sites": [["Cs", "4c", 0.029, 0.25, 0.2087], ["Cs", "4c", 0.3299, 0.25, 0.9157], ["Dy", "4c", 0.3162, 0.25, 0.5668], ["Cl", "4a", 0, 0, 0], ["Cl", "4c", 0.205, 0.25, 0.4075], ["Cl", "4c", 0.4837, 0.25, 0.7029], ["Cl", "8d", 0.1577, 0.5093, 0.6204]], "relaxed_in": "r²SCAN+rVV10", "starting_structure": "a measured one from the Crystallography Open Database"}, "values": {"refractive_index_at_long_wavelengths": 1.69, "electronic_permittivity": 2.85, "refractive_index_at_589_nm": 1.71, "birefringence_at_long_wavelengths": 0.006, "birefringence_at_589_nm": 0.007, "abbe_number": 44, "onset_of_direct_absorption_at_1_per_μm_eV": 6.21, "onset_above_band_gap_eV": 0.05, "onset_of_direct_absorption_at_10_per_μm_eV": 6.77, "direct_absorption_at_589_nm_per_μm": 0, "efficiency_of_an_ideal_solar_cell_0.5_μm_thick_by_direct_absorption_percent": 0.0}, "ground_state": {"method": "r²SCAN+rVV10", "program": "our DFT code", "energy_above_hull_meV_per_atom": 0, "magnetic_order_without_4f_moments": "none"}, "notes_on_the_results": {"notes": ["Every transition is moved up by 0.88 eV, which makes the least direct gap 6.15 eV, as in HSE06. That is also its band gap.", "The transition across r²SCAN+rVV10's least direct gap, at Γ, is weak: its Kane energy 2|p|²/m is 0.25 eV, as a mean over polarisations (0.00 along a, 0.75 along b and 0.00 along c). That is summed over the 2 transitions within about 0.03 eV of the lowest. The first transition at that point whose mean Kane energy is 1 eV or more lies 0.71 eV higher.", "Some polarisation reaches 1 per μm at 6.17 eV, and at 6.37 eV all of them do, a spread of 0.21 eV. By axis, it is first reached at 6.34 eV along a, 6.17 eV along b and 6.37 eV along c.", "Up to 13 eV, the mean ε₂, smoothed, has peaks of 3.6 at 7.4 eV and 3.8 at 9.7 eV."], "on_the_method": {"known_error": "We have no test with 4f electrons held in the core, and in our tests on 54 other crystals with direct gaps over 1.2 eV, it missed the refractive index measured below the gap by 3% on average."}}, "run_times": {"this_property": ["Our DFT code, HSE06 single point with band energies (32 atoms, 4 k-points, bands at 6 k-points): 4.5 min on 32 vCPUs (AMD EPYC).", "Our DFT code, r²SCAN+rVV10 single point with independent-particle optics, 2 runs (32 atoms, 16 k-points): 43 s (1 k-point for the optics, 117 empty bands) and 12 min (200 empty bands) on 16 vCPUs (AMD EPYC).", "Together these used 5.8 vCPU-hours."]}}